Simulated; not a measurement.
{"formula": "ScNbP", "space_group": "Pnma", "property": "optical response and colour of a metal", "method": {"name": "r²SCAN", "program": "dft", "known_error": "In our tests on 21 metals, its reflectance near 633 nm missed the measured one by 4 percentage points in the median, but by 19 to 28 in copper, TiN and AuAl₂, and in an earlier test by 38 in VN."}, "notes": ["The spectrum is that of independent particles, without local fields or spin–orbit coupling. The free electrons' damping isn't calculated, but taken as 0.1 eV. The transitions between bands are smeared by 0.1 eV, and their lifetimes, which would smooth peaks and dips, are left out.", "A reflectance is a flat surface's at normal incidence, and the colour is that of its mirror reflection in daylight. They and ε are means over polarisations. The film is free-standing and has that mean ε, and the sunlight is AM1.5G. The sphere is far smaller than the wavelength, and a value for a range is a mean over photon energy. The dip is the lowest clear local minimum from 390 to 750 nm, and its place is only rough.", "The lowest plasmon is taken as the first energy at which ε₁ rises through zero with an ε₂ under 2, or under 5 if that zero is sharp. The strongest peak of energy loss can lie far higher. Over 8 eV ε₁ often grazes zero, so the plasmon can be many eV wide, and another zero could have counted. Its energy hasn't been tested against measurement."], "structure": {"cell": {"a": 6.919, "b": 3.58, "c": 8.282}, "sites": [["Sc", "4c", 0.0391, 0.25, 0.1642], ["Nb", "4c", 0.1331, 0.25, 0.5565], ["P", "4c", 0.258, 0.25, 0.8575]], "relaxed_in": "r²SCAN", "starting_structure": "a calculated one from the Open Quantum Materials Database"}, "values": {"unscreened_plasma_energy_of_free_electrons_eV": 2.9, "least_unscreened_plasma_energy_over_polarisations_eV": 2.25, "polarisation_of_plasmon_and_onset": "along b", "lowest_plasmon_eV": 18.85, "interband_onset_eV": null, "reflectance_percent": {"450 nm": 46, "550 nm": 50, "633 nm": 53, "650 nm": 53}, "permittivity_at_633_nm": {"ε1": 5.4, "ε2": 24}, "dip_in_reflectance": {"wavelength_nm": 410, "reflectance_percent": 42}, "interband_ε2": {"0.5 eV": 27, "0.75 eV": 32, "1 eV": 26, "1.25 eV": 24, "1.5 eV": 23, "2 eV": 23, "3 eV": 13, "5 eV": 9.6}, "colour_CIELAB": {"L*": 76, "a*": 1, "b*": 5, "C*": 5}, "sunlight_absorbed_by_an_opaque_piece_percent": 48, "daylight_through_a_10_nm_film_percent": 23, "width_of_hyperbolic_range_eV": 0.0, "absorption_of_a_small_sphere_in_water_um2_per_um3": {"400 to 700 nm": 13, "700 to 1350 nm": 4.3}, "mean_interband_ε2_from_800_to_2500_nm": 27}, "ground_state": {"method": "r²SCAN", "program": "dft", "energy_above_hull_meV_per_atom": 0, "magnetic_order": "none"}, "notes_on_the_results": {"notes": ["The free electrons' plasma energy is 2.90 eV (2.3 along a, 3.3 along b and 3.0 along c). The plasmon is given for light polarised along b, where the crystal conducts best. That polarisation's ε₁ first rises through zero at 0.55 eV, but with an ε₂ of 26 that is too damped to count as a plasmon. The lowest zero that is sharp, or has little loss, is the plasmon at 18.85 eV.", "Up to 8 eV, the mean ε₂ of the transitions between bands has a local peak of 33 at 0.7 eV. For light polarised along b, the ε₂ of the transitions between bands is already over 1 at 0.3 eV, the lowest energy that is looked at, so no onset is given. A clear window, in which it stays under 1 just above the plasmon, is looked for only where the plasmon lies under 5 eV.", "At 633 nm, depending on the polarisation, it reflects 54% along a, 51% along b and 55% along c, a contrast of 4 points.", "The absorption of a small sphere of it in water has no strong, clear peak between 0.5 and 5 eV, but rises to 45 μm² per μm³ by 5 eV. The sphere's plasmon needs ε₁ near −3.5 and a small ε₂.", "From 3.66 eV to 6.50 eV, ε₁ is negative for one polarisation and positive for another, and that is the widest of several such stretches. But to count as hyperbolic it has to be larger in size than ε₂ in both, and no such range is 0.05 eV wide. Within that stretch it comes nearest at 5.63 eV, where ε is −1.6 + 9.0i along a, −0.67 + 9.5i along b and 1.8 + 10i along c."]}, "run_times": {"this_property": ["r²SCAN single point with independent-particle optics (12 atoms, 288 k-points, 144-point k-mesh for the optics, 161 bands, k·p interpolation between the k-points): 1.9 min on 4 vCPUs (AMD EPYC)."]}}